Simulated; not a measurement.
{"formula": "YRuP", "space_group": "Pnma", "property": "optical response and colour of a metal", "method": {"name": "r²SCAN", "program": "dft", "known_error": "In our tests on 21 metals, its reflectance near 633 nm missed the measured one by 4 percentage points in the median, but by 19 to 28 in copper, TiN and AuAl₂, and in an earlier test by 38 in VN."}, "notes": ["The spectrum is that of independent particles, without local fields or spin–orbit coupling. The free electrons' damping isn't calculated, but taken as 0.1 eV. The transitions between bands are smeared by 0.1 eV, and their lifetimes, which would smooth peaks and dips, are left out.", "A reflectance is a flat surface's at normal incidence, and the colour is that of its mirror reflection in daylight. They and ε are means over polarisations. The film is free-standing and has that mean ε, and the sunlight is AM1.5G. The sphere is far smaller than the wavelength, and a value for a range is a mean over photon energy. The dip is the lowest clear local minimum from 390 to 750 nm, and its place is only rough.", "The lowest plasmon is taken as the first energy at which ε₁ rises through zero with an ε₂ under 2, or under 5 if that zero is sharp. The strongest peak of energy loss can lie far higher. Over 8 eV ε₁ often grazes zero, so the plasmon can be many eV wide, and another zero could have counted. Its energy hasn't been tested against measurement."], "structure": {"cell": {"a": 6.684, "b": 4.082, "c": 7.503}, "sites": [["Y", "4c", 0.0113, 0.25, 0.1872], ["Ru", "4c", 0.1494, 0.25, 0.5615], ["P", "4c", 0.2922, 0.25, 0.8905]], "relaxed_in": "r²SCAN", "starting_structure": "a calculated one from the Alexandria database"}, "values": {"unscreened_plasma_energy_of_free_electrons_eV": 2.12, "least_unscreened_plasma_energy_over_polarisations_eV": 1.73, "polarisation_of_plasmon_and_onset": "along b", "lowest_plasmon_eV": 19.01, "interband_onset_eV": null, "reflectance_percent": {"450 nm": 44, "550 nm": 42, "633 nm": 43, "650 nm": 44}, "permittivity_at_633_nm": {"ε1": 5.3, "ε2": 14}, "dip_in_reflectance": {"wavelength_nm": 600, "reflectance_percent": 41}, "interband_ε2": {"0.5 eV": 20, "0.75 eV": 29, "1 eV": 33, "1.25 eV": 25, "1.5 eV": 22, "2 eV": 13, "3 eV": 15, "5 eV": 10}, "colour_CIELAB": {"L*": 71, "a*": 0, "b*": -2, "C*": 2}, "sunlight_absorbed_by_an_opaque_piece_percent": 51, "daylight_through_a_10_nm_film_percent": 31, "width_of_hyperbolic_range_eV": 0.0, "absorption_of_a_small_sphere_in_water_um2_per_um3": {"400 to 700 nm": 13, "700 to 1350 nm": 5.3}, "mean_interband_ε2_from_800_to_2500_nm": 27}, "ground_state": {"method": "r²SCAN", "program": "dft", "energy_above_hull_meV_per_atom": 119, "magnetic_order": "none"}, "notes_on_the_results": {"notes": ["The free electrons' plasma energy is 2.12 eV (1.7 along a, 2.3 along b and 2.3 along c). The plasmon is given for light polarised along b, where the crystal conducts best. That polarisation's ε₁ first rises through zero at 0.40 eV, but with an ε₂ of 26 that is too damped to count as a plasmon. The lowest zero that is sharp, or has little loss, is the plasmon at 19.01 eV.", "Up to 8 eV, the mean ε₂ of the transitions between bands has local peaks of 37 at 0.9 eV and 11 at 4.5 eV. For light polarised along b, the ε₂ of the transitions between bands is already over 1 at 0.3 eV, the lowest energy that is looked at, so no onset is given. A clear window, in which it stays under 1 just above the plasmon, is looked for only where the plasmon lies under 5 eV.", "At 633 nm, depending on the polarisation, it reflects 44% along a, 37% along b and 47% along c, a contrast of 10 points.", "Between 0.5 and 5 eV, a small sphere of it in water absorbs with its most prominent peak at 3.92 eV, where its cross-section for each volume is 33 μm² per μm³ and ε is 0.72 + 8.6i for the polarisation that absorbs most. By 5 eV that cross-section has risen further, to 41. The sphere's plasmon needs ε₁ near −3.5 and a small ε₂.", "From 5.10 eV to 6.27 eV, ε₁ is negative for one polarisation and positive for another, and that is the widest of several such stretches. But to count as hyperbolic it has to be larger in size than ε₂ in both, and no such range is 0.05 eV wide. Within that stretch it comes nearest at 5.80 eV, where ε is −1.3 + 8.1i along a, 2.4 + 9.8i along b and 1.5 + 8.1i along c.", "The remaining notes are on the crystal's structure and ground state.", "Another structure of this formula, one built by analogy with a form of ScRuP, in space group P-62m, lies 52 meV per atom below the crystal."]}, "run_times": {"this_property": ["r²SCAN single point with independent-particle optics (12 atoms, 320 k-points, 160-point k-mesh for the optics, 167 bands, k·p interpolation between the k-points): 2.1 min on 4 vCPUs (Intel Xeon)."]}}